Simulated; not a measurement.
{"material": "amorphous SiO₂/largely crystalline HfO₂ with an oxide layer of 75% Nd and 25% In", "family": "dipole layers between amorphous silica and largely crystalline hafnia", "design": {"dopant": "In", "codopant": "Nd", "share": 75}, "added_cations_1e14_per_cm2": {"In": 1.81, "Nd": 5.44}, "method": "Learned potentials made this structure. NEP89 quenched the two films, and PET-MAD relaxed them, and then, with every mass set to 25 u, melted the middle of the stack at 5000 K, held it at 3200 K for 4.5 ps, cooled it to 1400 K in 9 ps and then to 100 K, and relaxed it. r²SCAN in our DFT code at 500 eV (PAW, Γ point, dipole correction) then relaxed it for up to 12 steps, towards 0.12 eV/Å. Atoms tagged 0 stayed where the potentials put them, and those tagged 2 moved as one body. The undoped stacks' and crystalline oxides' values were calculated beforehand in our DFT code, with the same PAW files. A threshold shift is the vacuum step of a blank, which is the same stack with a layer of HfO₂, less this stack's. The learned potential is poor for open 4f shells, so it melted La in place of Nd, and only the DFT relaxation tells the two apart. There Nd is trivalent, with its 4f electrons held in the core, so their levels are left out of the gap.", "check_against_measurements": "This method missed its check: for six elements, differences between mean shifts were 0.32 V off, where 0.25 was allowed and predicting no change gives 0.44. That supports a large change's direction, and not its size. The other quantities are unchecked. No measured shift was compared for In. No measured shift was compared for Nd.", "limits": "There is no silicon channel, gate metal or fixed charge, and the layer was put at the interface by hand. The potentials have no explicit long-range electrostatics. PET-MAD's energies favour large dipoles more than r²SCAN's do, so it probably exaggerates differences between layers. The slab's free faces can set its gap. The melt's height is fixed by an assumed volume for each oxide, which the added thickness mostly repeats.", "note": "This is one small glass. Its step scatters from glass to glass by 0.6 to 1.2 V, depending on the layer, so only the mean of many is a prediction. A state's shares are as our DFT code divides it among the atoms, and another division would give other shares.", "caution": "Some of these results are doubtful; see the notes after them.", "zero_of_the_shifts": "The blank only adds HfO₂ to HfO₂, which should shift nothing, yet its vacuum step lies 0.26 ± 0.05 V from that of the stack with no layer, for an unknown cause. So the zero of these shifts is unsure by about that much, and those from the blank were mostly more negative than the measured ones.", "threshold_shift_of_all_cells_V": {"mean": -0.506, "standard_error": 0.07, "cells": 128, "mean_from_the_stack_with_no_layer": -0.242}, "r2SCAN": {"vacuum_step_hafnia_less_silica_eV": -1.145, "slab_gap_eV": 3.664, "highest_filled_state_shares": {"O": 0.94, "Si": 0.0, "Hf": 0.04, "Nd": 0.01, "In": 0.01}, "lowest_empty_state_shares": {"O": 0.54, "Si": 0.03, "Hf": 0.05, "Nd": 0.02, "In": 0.35}, "threshold_shift_V": -0.399, "largest_force_left_eV_per_angstrom": 0.092, "dopants": {"In": {"effective_coordination_number": 4.22, "oxygen_bond_angstrom": 2.068, "share_of_its_oxygens_on_Si": 0.78, "share_of_its_oxygens_on_Hf": 0.33}, "Nd": {"effective_coordination_number": 5.87, "oxygen_bond_angstrom": 2.407, "share_of_its_oxygens_on_Si": 0.53, "share_of_its_oxygens_on_Hf": 0.63}}, "Si_O_Si_bridges": 39, "oxygens_on_one_Si": 18, "O_O_bonds": 0}, "structure_from_the_learned_potentials": {"cell_angstrom": [10.5, 10.5, 29.0], "elements": "O Si Si Si O O O Si O O O O O O O Si O O Si Si O O Si O O Si O O Si O Si O Si O Si O O O Si O O O O O Si Si O O O Si O O O O Si O O Si O O O O O Si O Si O Si Si Si O O O O O Hf O Hf O O Hf Hf Hf Hf Hf O O O Hf O O O O Hf O Hf O O O O O O O O O O O O O Hf O Hf Hf O Hf Hf O O O O Hf Hf O O O Hf O O Hf O Hf Hf Hf O O O Hf O O O O Hf O O O O O O O Nd O Nd In O O Nd In Nd Nd O O Nd O O", "tags": "11101010011010101100010010001110100001111110111101101010100001010011101011112111111121212122222122121222122212212221111121112221112222112212212111111111111111111111", "positions_angstrom": [[8.149, 6.207, 16.057], [6.067, 8.447, 10.18], [1.496, 4.832, 15.702], [6.634, 8.382, 7.367], [5.218, 1.026, 11.738], [3.826, 2.789, 8.682], [8.642, 8.388, 14.666], [9.465, 2.589, 8.134], [0.504, 2.255, 7.67], [2.698, 3.973, 14.928], [1.771, 8.166, 9.828], [0.215, 10.23, 7.628], [4.454, 8.328, 10.071], [9.564, 5.928, 5.947], [6.525, 9.286, 11.561], [0.152, 10.073, 5.992], [0.438, 3.433, 11.3], [3.322, 2.683, 11.117], [8.408, 1.641, 5.698], [4.251, 2.934, 7.142], [5.741, 6.997, 7.368], [3.172, 10.435, 10.506], [5.97, 5.375, 7.289], [7.142, 5.053, 6.226], [6.517, 6.898, 10.335], [5.689, 0.572, 5.96], [8.088, 7.968, 6.823], [10.138, 7.206, 8.257], [10.428, 1.964, 10.725], [0.195, 4.003, 15.167], [6.158, 5.316, 10.239], [8.391, 1.663, 7.332], [3.528, 3.771, 9.938], [6.766, 9.087, 8.809], [2.854, 0.858, 6.005], [1.548, 0.157, 5.333], [4.211, 0.313, 5.29], [1.034, 1.114, 9.852], [0.213, 7.538, 9.761], [6.978, 4.655, 11.466], [4.591, 4.902, 10.417], [4.881, 9.906, 13.798], [2.147, 4.57, 9.73], [4.683, 4.481, 6.842], [7.546, 7.193, 14.856], [3.012, 8.812, 10.667], [5.339, 4.964, 13.571], [9.222, 2.294, 9.708], [3.076, 2.492, 6.08], [7.065, 1.247, 14.973], [0.221, 6.087, 10.536], [6.43, 4.784, 8.725], [9.76, 8.525, 10.585], [9.149, 4.119, 7.738], [6.918, 4.96, 13.08], [2.651, 0.53, 7.616], [1.981, 5.197, 12.38], [9.586, 7.378, 6.724], [9.504, 0.503, 5.299], [8.792, 3.213, 5.299], [6.974, 1.133, 5.109], [2.764, 1.004, 12.829], [6.045, 9.573, 6.454], [3.625, 1.146, 11.472], [5.433, 1.809, 6.996], [8.686, 4.574, 6.244], [10.139, 1.155, 12.079], [5.914, 10.402, 12.67], [1.197, 4.908, 11.015], [1.196, 0.878, 8.249], [7.244, 0.51, 13.444], [10.424, 8.464, 5.827], [9.041, 4.365, 17.742], [8.502, 10.041, 19.934], [8.473, 4.882, 20.004], [5.114, 9.313, 15.955], [10.093, 1.057, 22.076], [2.886, 3.58, 19.815], [6.052, 7.696, 15.101], [6.371, 5.54, 18.673], [9.866, 8.69, 19.569], [1.593, 6.226, 18.714], [6.774, 8.814, 19.586], [6.777, 3.72, 19.758], [6.593, 4.836, 23.464], [6.423, 2.617, 18.071], [4.845, 8.788, 23.829], [4.911, 7.821, 20.18], [4.845, 7.42, 22.358], [3.528, 5.415, 19.24], [3.089, 3.586, 21.879], [6.593, 6.304, 22.07], [10.097, 3.586, 21.882], [10.093, 4.835, 23.467], [3.091, 1.057, 22.073], [2.48, 9.822, 13.971], [4.84, 3.539, 23.829], [1.346, 8.785, 23.83], [2.917, 7.674, 18.094], [10.092, 6.305, 22.074], [4.827, 2.693, 20.2], [1.345, 3.538, 23.841], [1.342, 0.728, 23.891], [8.343, 0.731, 23.89], [3.251, 2.704, 18.054], [8.34, 5.983, 23.888], [6.6, 3.584, 21.881], [4.844, 0.729, 23.883], [5.489, 8.351, 17.739], [4.844, 2.17, 22.358], [6.601, 8.833, 21.875], [10.01, 3.464, 19.623], [1.343, 7.42, 22.356], [1.342, 5.981, 23.888], [8.344, 7.422, 22.356], [4.72, 6.488, 17.982], [6.795, 0.008, 16.003], [8.33, 7.412, 20.248], [0.68, 9.002, 13.816], [1.086, 4.813, 19.963], [10.093, 10.082, 23.462], [3.193, 8.816, 19.774], [1.32, 2.336, 20.229], [4.478, 5.58, 16.29], [3.095, 6.306, 22.074], [6.596, 10.085, 23.46], [10.095, 8.834, 21.874], [6.103, 0.094, 19.151], [8.337, 6.183, 18.379], [3.205, 0.152, 19.242], [1.342, 2.172, 22.365], [8.345, 2.174, 22.363], [3.092, 10.081, 23.46], [8.348, 3.54, 23.84], [10.203, 2.096, 18.142], [8.118, 8.319, 18.055], [3.092, 4.834, 23.465], [6.597, 1.056, 22.071], [1.522, 0.71, 15.135], [4.845, 5.982, 23.891], [8.347, 8.788, 23.832], [4.797, 1.378, 18.384], [3.092, 8.833, 21.874], [1.36, 7.871, 20.176], [4.154, 0.413, 16.756], [1.464, 6.361, 15.177], [7.809, 3.922, 13.901], [0.127, 9.687, 17.95], [8.282, 2.367, 20.148], [1.096, 2.516, 13.62], [7.545, 6.449, 13.384], [0.026, 8.186, 15.968], [4.779, 3.84, 15.308], [5.754, 2.178, 14.918], [1.56, 4.829, 17.288], [9.266, 9.426, 12.531], [8.702, 4.017, 15.749], [3.404, 6.502, 13.744], [1.623, 1.037, 17.498], [8.424, 1.893, 15.584], [3.257, 8.558, 15.28], [8.27, 0.875, 18.002], [10.283, 6.96, 18.21], [2.935, 8.472, 12.266]]}, "structure_after_r2SCAN": {"cell_angstrom": [10.5, 10.5, 29.0], "elements": "O Si Si Si O O O Si O O O O O O O Si O O Si Si O O Si O O Si O O Si O Si O Si O Si O O O Si O O O O O Si Si O O O Si O O O O Si O O Si O O O O O Si O Si O Si Si Si O O O O O Hf O Hf O O Hf Hf Hf Hf Hf O O O Hf O O O O Hf O Hf O O O O O O O O O O O O O Hf O Hf Hf O Hf Hf O O O O Hf Hf O O O Hf O O Hf O Hf Hf Hf O O O Hf O O O O Hf O O O O O O O Nd O Nd In O O Nd In Nd Nd O O Nd O O", "tags": "11101010011010101100010010001110100001111110111101101010100001010011101011112111111121212122222122121222122212212221111121112221112222112212212111111111111111111111", "positions_angstrom": [[8.198, 5.95, 15.834], [6.107, 8.342, 10.156], [1.451, 4.593, 15.485], [6.634, 8.382, 7.367], [5.252, 0.855, 11.63], [3.826, 2.789, 8.682], [8.54, 8.138, 14.424], [9.465, 2.589, 8.134], [0.504, 2.255, 7.67], [2.7, 3.826, 14.697], [1.809, 8.029, 9.752], [0.215, 10.23, 7.628], [4.495, 8.207, 10.062], [9.564, 5.928, 5.947], [6.616, 9.147, 11.516], [0.152, 10.073, 5.992], [0.409, 3.375, 11.318], [3.337, 2.554, 11.109], [8.408, 1.641, 5.698], [4.251, 2.934, 7.142], [5.741, 6.997, 7.368], [3.174, 10.304, 10.376], [5.97, 5.375, 7.289], [7.142, 5.053, 6.226], [6.553, 6.796, 10.363], [5.689, 0.572, 5.96], [8.088, 7.968, 6.823], [10.138, 7.206, 8.257], [10.402, 1.919, 10.72], [0.177, 3.795, 14.848], [6.139, 5.229, 10.236], [8.391, 1.663, 7.332], [3.506, 3.708, 9.967], [6.766, 9.087, 8.809], [2.854, 0.858, 6.005], [1.548, 0.157, 5.333], [4.211, 0.313, 5.29], [1.04, 1.108, 9.851], [0.228, 7.482, 9.762], [6.949, 4.388, 11.338], [4.556, 4.862, 10.416], [4.939, 9.695, 13.684], [2.109, 4.462, 9.731], [4.683, 4.481, 6.842], [7.519, 6.886, 14.62], [3.03, 8.68, 10.613], [5.277, 4.711, 13.401], [9.208, 2.262, 9.698], [3.076, 2.492, 6.08], [7.031, 0.994, 14.896], [0.185, 6.016, 10.51], [6.43, 4.784, 8.725], [9.835, 8.5, 10.607], [9.149, 4.119, 7.738], [6.858, 4.629, 12.951], [2.651, 0.53, 7.616], [1.999, 5.127, 12.326], [9.586, 7.378, 6.724], [9.504, 0.503, 5.299], [8.792, 3.213, 5.299], [6.974, 1.133, 5.109], [2.821, 0.754, 12.719], [6.045, 9.573, 6.454], [3.66, 0.983, 11.367], [5.433, 1.809, 6.996], [8.686, 4.574, 6.244], [10.148, 1.077, 12.063], [5.95, 10.242, 12.576], [1.164, 4.848, 11.004], [1.196, 0.878, 8.249], [7.275, 0.348, 13.352], [10.424, 8.464, 5.827], [9.087, 4.038, 17.512], [8.489, 9.654, 19.697], [8.439, 4.485, 19.771], [5.142, 8.966, 15.752], [10.066, 0.624, 21.804], [2.865, 3.177, 19.549], [5.997, 7.336, 14.819], [6.364, 5.129, 18.403], [9.85, 8.317, 19.303], [1.579, 5.834, 18.461], [6.761, 8.452, 19.325], [6.75, 3.325, 19.5], [6.566, 4.403, 23.192], [6.42, 2.23, 17.817], [4.818, 8.355, 23.557], [4.883, 7.417, 19.906], [4.818, 6.987, 22.086], [3.51, 5.007, 18.992], [3.062, 3.153, 21.606], [6.566, 5.871, 21.798], [10.07, 3.152, 21.61], [10.066, 4.402, 23.195], [3.064, 0.624, 21.801], [2.457, 9.63, 13.927], [4.813, 3.106, 23.557], [1.319, 8.352, 23.558], [2.918, 7.286, 17.868], [10.065, 5.872, 21.802], [4.8, 2.275, 19.928], [1.318, 3.105, 23.569], [1.315, 0.294, 23.619], [8.316, 0.298, 23.618], [3.23, 2.314, 17.782], [8.312, 5.55, 23.616], [6.573, 3.15, 21.609], [4.817, 0.296, 23.611], [5.54, 7.96, 17.507], [4.817, 1.737, 22.086], [6.574, 8.4, 21.603], [9.993, 3.091, 19.362], [1.316, 6.986, 22.084], [1.315, 5.548, 23.616], [8.317, 6.989, 22.084], [4.716, 6.135, 17.802], [6.785, -0.285, 15.894], [8.312, 7.019, 19.978], [0.617, 8.896, 13.85], [1.076, 4.424, 19.718], [10.066, 9.649, 23.19], [3.16, 8.439, 19.521], [1.304, 1.923, 19.948], [4.447, 5.338, 16.061], [3.068, 5.872, 21.802], [6.568, 9.652, 23.188], [10.068, 8.401, 21.602], [6.077, -0.277, 18.908], [8.324, 5.806, 18.152], [3.167, -0.231, 18.984], [1.315, 1.739, 22.093], [8.318, 1.741, 22.091], [3.065, 9.648, 23.188], [8.321, 3.106, 23.568], [10.17, 1.727, 17.9], [8.148, 7.971, 17.804], [3.065, 4.401, 23.193], [6.57, 0.623, 21.799], [1.594, 0.648, 15.009], [4.818, 5.549, 23.619], [8.32, 8.355, 23.56], [4.775, 0.991, 18.097], [3.065, 8.4, 21.601], [1.337, 7.473, 19.92], [4.074, -0.013, 16.528], [1.423, 6.162, 15.112], [7.627, 3.526, 13.808], [0.115, 9.31, 17.668], [8.255, 1.968, 19.871], [1.294, 2.353, 13.434], [7.587, 6.062, 13.218], [-0.173, 7.799, 15.818], [4.762, 3.57, 15.129], [5.664, 1.845, 14.881], [1.515, 4.416, 17.065], [9.293, 9.39, 12.529], [8.729, 3.687, 15.529], [3.438, 6.306, 13.726], [1.581, 0.668, 17.328], [8.397, 1.596, 15.515], [3.288, 8.253, 15.084], [8.235, 0.538, 17.824], [10.273, 6.581, 17.968], [2.901, 8.338, 12.204]]}, "notes_on_the_results": {"known_limit": "Where our DFT code holds a lanthanide's 4f shell in the core, it uses pslibrary's PAW files with an added f projector. That projector was set by agreement with VASP, so a repeat in VASP isn't wholly independent. "}, "run_times": ["melt and quench of 2 cells with the learned potential PET-MAD, 64 runs (164 atoms): 2,383 to 6,488 s each on 4 vCPUs (AMD EPYC, Intel Xeon).", "r²SCAN relaxation in our DFT code, 128 runs (164 atoms): 178 to 1,226 s each on 16 vCPUs (AMD EPYC, Intel Xeon).", "HSE06 single point in our DFT code, 4 runs (164 atoms): 500 to 1,017 s each on 16 vCPUs (AMD EPYC, Intel Xeon)."]}